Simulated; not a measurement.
{"formula": "Cs3Na2LaF9", "space_group": "P-3m1", "property": "plasma frequency and Fermi velocity", "method": {"name": "r²SCAN", "program": "The DFT code and BoltzTraP2 26.3.1", "known_error": "In our tests on 28 metals, its plasma frequencies missed the measured ones by 13% in the median and were mostly too high, most of all in the magnets Fe and FeSn, at 1.7 and 2.6 times the measured."}, "notes": ["BoltzTraP2 interpolated the bands from 516 irreducible k-points. The sums over the Fermi surface are at 300 K, without spin–orbit coupling, averaged over magnetic domains. The plasma frequency is Drude's, unscreened. All electrons are taken to have one mean free path λ, which isn't calculated. Correlations that make electrons heavier are left out.", "These are the figures of the magnetic order that is given, and can change much with that order.", "The remaining notes are on the crystal's structure and ground state.", "r²SCAN can give a metal moments that are too large, or that the real one lacks, and can choose the wrong order."], "caution": "Some of these results are doubtful; see the notes after them.", "values": {"plasma_frequency_eV": 0.68, "rms_fermi_velocity_1e5_m_per_s": 0.84, "resistivity_times_mean_free_path_1e-16_ohm_m2": 97.8, "lowest_plasma_frequency_eV": 0.12, "highest_plasma_frequency_eV": 0.83, "resistivity_times_mean_free_path_along_best_axis_1e-16_ohm_m2": 66.5, "resistivity_times_mean_free_path_along_worst_axis_1e-16_ohm_m2": null, "spin_polarisation_of_current_percent": -100}, "structure": {"cell": {"a": 6.43, "c": 8.1}, "sites": [["Cs", "1a", 0, 0, 0], ["Cs", "2d", "1/3", "2/3", 0.3084], ["Na", "2d", "1/3", "2/3", 0.8271], ["La", "1b", 0, 0, 0.5], ["F", "3e", 0.5, 0, 0], ["F", "6i", 0.1665, 0.8335, 0.6707]], "relaxed_in": "r²SCAN", "starting_structure": "a calculated one from the Alexandria database"}, "ground_state": {"method": "r²SCAN", "program": "dft", "energy_above_hull_meV_per_atom": 55, "magnetic_order": "ferromagnetic", "kind_of_order_is_decided_in_this_method": false}, "notes_on_the_results": {"notes": ["The plasma frequency is 0.83 eV in the ab plane and 0.12 along c, with a root mean square of 0.68.", "The resistivity times λ is 66.5 × 10⁻¹⁶ Ω m² in the ab plane and 1700 along c, with a harmonic mean of 97.8. A product of over 999 isn't given as a value, since it is only rough, and the k-mesh's noise can make it far too low.", "The mean plasma frequency is 0.02 eV for the majority spin and 0.68 eV for the minority spin, which add in squares. In these sums the two spins have 0.00 and 0.48 states per eV and atom. With one relaxation time, the current's spin polarisation is 100%, in favour of the minority spin.", "A plasma frequency under 0.2 eV may be mostly the k-mesh's noise.", "The remaining notes are on the crystal's structure and ground state.", "The magnetic order is undecided, since the lowest states are too close to rank with confidence.", "A distortion to a lower symmetry strains the crystal by up to 1.3% and shifts atoms by up to 0.03 Å, which is averaged out in the structure that is given.", "The ground state's Fermi level lies about 0.2 eV below a gap of about 7.3 eV, with 1 hole between them for every 15 atoms. The crystal's carriers and moments are those of holes in its anions' p bands. A functional without exact exchange spreads such holes too far, and so can a hybrid on the same symmetric structure. A real crystal would probably trap them, on single anions or in bonds between two, and not be a magnetic metal."]}, "run_times": {"this_property": ["r²SCAN single point with band energies, 5 runs (15 atoms, 320 k-points, spin-polarised): from 73 s (bands at 72 k-points) to 2.3 min (bands at 516 k-points) on 16 vCPUs (Intel Xeon), summing to 9.1 min.", "BoltzTraP2, band interpolation and Boltzmann transport, 3 runs (15 atoms, 20 bands): from 6 s (72 irreducible k-points) to 6 s (516 irreducible k-points) on 4 vCPUs (Intel Xeon), summing to 18 s.", "Together these used 2.5 vCPU-hours."]}}